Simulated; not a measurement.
{"formula": "Y2NbPt9", "space_group": "P4/mmm", "property": "plasma frequency and Fermi velocity", "method": {"name": "r²SCAN", "program": "The DFT code and BoltzTraP2 26.3.1", "known_error": "In our tests on 28 metals, its plasma frequencies missed the measured ones by 13% in the median and were mostly too high, most of all in the magnets Fe and FeSn, at 1.7 and 2.6 times the measured."}, "notes": ["BoltzTraP2 interpolated the bands from 4416 irreducible k-points. The sums over the Fermi surface are at 300 K, without spin–orbit coupling. The plasma frequency is Drude's, unscreened. All electrons are taken to have one mean free path λ, which isn't calculated. Correlations that make electrons heavier are left out."], "structure": {"cell": {"a": 4.054, "c": 12.176}, "sites": [["Y", "2g", 0, 0, 0.3329], ["Nb", "1a", 0, 0, 0], ["Pt", "1c", 0.5, 0.5, 0], ["Pt", "2e", 0, 0.5, 0.5], ["Pt", "2h", 0.5, 0.5, 0.3274], ["Pt", "4i", 0, 0.5, 0.1543]], "relaxed_in": "r²SCAN", "starting_structure": "a calculated one from the Alexandria database"}, "values": {"plasma_frequency_eV": 3.1, "rms_fermi_velocity_1e5_m_per_s": 4.42, "resistivity_times_mean_free_path_1e-16_ohm_m2": 26.3, "lowest_plasma_frequency_eV": 2.99, "highest_plasma_frequency_eV": 3.15, "resistivity_times_mean_free_path_along_best_axis_1e-16_ohm_m2": 25.9, "resistivity_times_mean_free_path_along_worst_axis_1e-16_ohm_m2": 27.2}, "ground_state": {"method": "r²SCAN", "program": "dft", "energy_above_hull_meV_per_atom": 0, "magnetic_order": "none"}, "notes_on_the_results": {"notes": ["The plasma frequency is 3.15 eV in the ab plane and 2.99 along c, with a root mean square of 3.10. On their own k-mesh, these sums have 0.31 states per eV and atom at the Fermi level.", "The resistivity times λ is 25.9 × 10⁻¹⁶ Ω m² in the ab plane and 27.2 along c, with a harmonic mean of 26.3."]}, "run_times": {"this_property": ["r²SCAN single point with band energies (12 atoms, 256 k-points, bands at 50 k-points): 28 s on 4 vCPUs (AMD EPYC).", "r²SCAN single point with band energies, 16 runs (12 atoms, 256 k-points): from 13 s (bands at 112 k-points) to 74 s (bands at 841 k-points) on 16 vCPUs (AMD EPYC), summing to 7.7 min.", "BoltzTraP2, band interpolation and Boltzmann transport, 5 runs (12 atoms, 8 bands): from 4 s (50 irreducible k-points) to 25 s (1,683 irreducible k-points) on 4 vCPUs (AMD EPYC), summing to 50 s.", "BoltzTraP2, band interpolation and Boltzmann transport (12 atoms, 8 bands, 4,416 irreducible k-points): 3.1 min on 32 vCPUs (AMD EPYC).", "Together these used 3.8 vCPU-hours."]}}